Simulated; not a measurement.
{"formula": "La4Bi2O9", "space_group": "P1", "property": "electric field gradients and quadrupole couplings", "method": {"name": "r²SCAN", "program": "dft", "known_error": "In our tests on 74 crystals, 83 quadrupole couplings of various elements lay typically 10% from the measured ones, and within 25% four times in five, though small ones can be far off."}, "notes": ["The gradients are for atoms at rest. Vzz is the tensor's principal value of largest size. A coupling is the size of eQVzz/h, for the isotope's tabulated quadrupole moment Q (Stone, IAEA, INDC(NDS)-0833, 2021, and for Bi arXiv:2503.19488). A site's number counts its element's sites in the structure's order. The gradients are calculated with harder PAW data than usual, which can change the gradients at elements other than Bi by about a tenth.", "Spin–orbit coupling is left out, which can move the gradients at and beside Bi. In our tests it moved some heavy elements' by next to nothing, and Bi's in Bi₂Se₃ by over half.", "The remaining notes are on the crystal's structure and ground state.", "With spin–orbit coupling a gap in r²SCAN is usually too narrow, so it needn't be nearer the real one than the gap without."], "caution": "Some of these results are doubtful; see the notes after them.", "values": {"sites": {"La1": {"Vzz_1e21_V_per_m2": 23.8, "asymmetry": 0.45, "isotope": "139La", "quadrupole_coupling_size_MHz": 119, "highest_NQR_line_MHz": 24.9}, "La2": {"Vzz_1e21_V_per_m2": -15.4, "asymmetry": 0.76, "isotope": "139La", "quadrupole_coupling_size_MHz": 76.5, "highest_NQR_line_MHz": 15.4}, "La3": {"Vzz_1e21_V_per_m2": -15.6, "asymmetry": 0.15, "isotope": "139La", "quadrupole_coupling_size_MHz": 77.5, "highest_NQR_line_MHz": 16.6}, "La4": {"Vzz_1e21_V_per_m2": 17.2, "asymmetry": 0.89, "isotope": "139La", "quadrupole_coupling_size_MHz": 85.9, "highest_NQR_line_MHz": 16.9}, "Bi1": {"Vzz_1e21_V_per_m2": -42.1, "asymmetry": 0.06, "Vzz_axis": "at 13° to its shortest bond (to O)", "isotope": "209Bi", "quadrupole_coupling_size_MHz": 429, "highest_NQR_line_MHz": 71.5}, "Bi2": {"Vzz_1e21_V_per_m2": -54.4, "asymmetry": 0.37, "Vzz_axis": "at 33° to its shortest bond (to O)", "isotope": "209Bi", "quadrupole_coupling_size_MHz": 555, "highest_NQR_line_MHz": 91.4}, "O1": {"Vzz_1e21_V_per_m2": -3.85, "asymmetry": 0.5, "isotope": "17O", "quadrupole_coupling_size_MHz": 2.38, "highest_NQR_line_MHz": 0.684}, "O2": {"Vzz_1e21_V_per_m2": 4.94, "asymmetry": 0.62, "isotope": "17O", "quadrupole_coupling_size_MHz": 3.06, "highest_NQR_line_MHz": 0.862}, "O3": {"Vzz_1e21_V_per_m2": 6.76, "asymmetry": 0.29, "isotope": "17O", "quadrupole_coupling_size_MHz": 4.19, "highest_NQR_line_MHz": 1.24}, "O4": {"Vzz_1e21_V_per_m2": 4.41, "asymmetry": 0.61, "isotope": "17O", "quadrupole_coupling_size_MHz": 2.73, "highest_NQR_line_MHz": 0.77}, "O5": {"Vzz_1e21_V_per_m2": 3.18, "asymmetry": 0.36, "isotope": "17O", "quadrupole_coupling_size_MHz": 1.97, "highest_NQR_line_MHz": 0.577}, "O6": {"Vzz_1e21_V_per_m2": 3.1, "asymmetry": 0.45, "isotope": "17O", "quadrupole_coupling_size_MHz": 1.92, "highest_NQR_line_MHz": 0.556}, "O7": {"Vzz_1e21_V_per_m2": 7.67, "asymmetry": 0.28, "isotope": "17O", "quadrupole_coupling_size_MHz": 4.74, "highest_NQR_line_MHz": 1.4}, "O8": {"Vzz_1e21_V_per_m2": 2.94, "asymmetry": 0.89, "isotope": "17O", "quadrupole_coupling_size_MHz": 1.82, "highest_NQR_line_MHz": 0.49}, "O9": {"Vzz_1e21_V_per_m2": 7.04, "asymmetry": 0.18, "isotope": "17O", "quadrupole_coupling_size_MHz": 4.36, "highest_NQR_line_MHz": 1.3}}}, "structure": {"cell": {"a": 5.815, "b": 5.842, "c": 9.325, "alpha": 108.78, "beta": 93.94, "gamma": 92.45}, "sites": [["La", "1a", 0, 0, 0], ["La", "1a", 0.0092, 0.3597, 0.723], ["La", "1a", 0.0465, 0.6783, 0.3611], ["La", "1a", 0.5638, 0.4941, 0.0176], ["Bi", "1a", 0.4609, 0.8434, 0.7441], ["Bi", "1a", 0.6219, 0.0811, 0.3179], ["O", "1a", 0.1668, 0.598, 0.5796], ["O", "1a", 0.2702, 0.1703, 0.8591], ["O", "1a", 0.2928, 0.7077, 0.9003], ["O", "1a", 0.3832, 0.7468, 0.2599], ["O", "1a", 0.7608, 0.6578, 0.844], ["O", "1a", 0.7666, 0.1747, 0.8648], ["O", "1a", 0.8241, 0.8332, 0.1748], ["O", "1a", 0.837, 0.3302, 0.2028], ["O", "1a", 0.8519, 0.0498, 0.4926]], "relaxed_in": "r²SCAN", "starting_structure": "a calculated one from the Materials Project"}, "ground_state": {"method": "r²SCAN", "program": "dft", "energy_above_hull_meV_per_atom": 96, "magnetic_order": "none"}, "notes_on_the_results": {"notes": ["By Löwdin's projections, Bi1's p orbital along the axis of Vzz holds 0.65 electrons, and the two across it 0.54 each on average; Bi2's p orbital along the axis of Vzz holds 0.75 electrons, and the two across it 0.56 each on average. These counts move charge from anions to cations, so they compare only between sites with like neighbours, and to about 0.03 electron. In our tests an imbalance of under 0.2 electron followed the gradient poorly.", "Where the asymmetry is near 1, Vzz's sign and axis say little.", "The remaining notes are on the crystal's structure and ground state.", "The crystal's relaxation moved far from the starting structure.", "Without spin–orbit coupling, a wide gap in r²SCAN of an oxide of Bi is typically within about 10% of the measured edge of absorption."]}, "run_times": {"this_property": ["r²SCAN single point with electric field gradients (15 atoms, 150 k-points, 800 eV cutoff): 62 s on 16 vCPUs (AMD EPYC).", "r²SCAN single point (15 atoms, 150 k-points): 24 s on 16 vCPUs (AMD EPYC).", "Together these used 23 vCPU-minutes."]}}